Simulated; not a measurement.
{"formula": "Rb2FeNpO6", "space_group": "Fm-3m", "property": "orbital make-up of the electronic states", "method": {"name": "r²SCAN+U (U = 2.5 eV on Fe and 1 eV on Np), with Löwdin's projections of the states", "program": "dft", "known_error": "We haven't tested it with a U on an f shell, and without a U another choice of orbitals often changes a share by 10 to 60% of itself, and typically moves a centre by 0.1 eV, or by 0.3 for an early metal's d and 0.7 for a metal's p."}, "notes": ["The DFT code projects the states on free atoms' orbitals, made orthogonal by Löwdin's method, and our own script averages over energy, so counts and shares are approximate.", "A shell's centre is the mean energy of the middle 80% of its filled states, over all its element's atoms, and its marks are the means around their 10% and 90% points. Its count includes its share of the bonds, so a formally empty shell has one too.", "What a shell has below the lowest energy that is counted, as in the 2s bands of N, O and F, is left out, so its count can be short.", "Energies are from the valence-band top, and states are counted down to −12 eV, or −17 for Rb 4p. A shell may have gaps between its marks, so its centre is a mean and needn't be a level. Weight in a distant band can pull a mark far out, and the centre too.", "The U lowers the filled states of the shell that it acts on and raises the empty ones, so these figures depend on its size.", "In reality the 5f states of Np are much changed by spin–orbit coupling and by correlation, which are left out, so their figures are only a rough guide.", "The shares of the highest filled and the lowest empty state are means over any states that are degenerate with them. Those within 0.3 eV can differ, since a flatter band nearby can outweigh that state.", "The rest of the states lies in shells that aren't named, such as most elements' outer s, or in no orbital, as between the atoms. Most metals' empty p shells aren't projected on, so their neighbours' counts and shares take in part of that weight.", "The d shell of Np is wide enough to take in part of the neighbours' states, so its weight in the filled states can be too high.", "These states are calculated without spin–orbit coupling, which would split Rb 4p.", "The remaining notes are on the crystal's structure and ground state.", "In our tests on oxides, the gap in r²SCAN with a U missed measured ones by 0.5 eV on average, and was about as often too wide as too narrow.", "With spin–orbit coupling a gap in r²SCAN+U is usually too narrow, so it needn't be nearer the real one than the gap without.", "r²SCAN+U can choose the wrong magnetic order, or give one to a crystal that really has none."], "values": {"filled_shells": {"Rb 4p": {"electrons_per_atom": 5.9, "centre_eV": -8.44, "lower_mark_eV": -8.7, "upper_mark_eV": -7.1}, "Fe 3d": {"electrons_per_atom": 5.6, "centre_eV": -6.01, "lower_mark_eV": -6.8, "upper_mark_eV": -2.1}, "Np 6d": {"electrons_per_atom": 1.8, "centre_eV": -3.28, "lower_mark_eV": -7.1, "upper_mark_eV": -2.4}, "Np 5f": {"electrons_per_atom": 3.5, "centre_eV": -2.29, "lower_mark_eV": -3.3, "upper_mark_eV": -1.2}, "O 2p": {"electrons_per_atom": 4.8, "centre_eV": -2.12, "lower_mark_eV": -4.3, "upper_mark_eV": -0.5}}, "shares_within_0.3_eV_of_the_valence_band_top_percent": {"O 2p": 81, "Np 5f": 9, "Fe 3d": 4, "the rest": 6}, "shares_within_0.3_eV_of_the_conduction_band_bottom_percent": {"Np 5f": 99, "the rest": 1}, "shares_of_the_highest_filled_state_percent": {"O 2p": 74, "Np 5f": 13, "Fe 3d": 6, "the rest": 7}, "shares_of_the_lowest_empty_state_percent": {"Np 5f": 100}}, "structure": {"cell": {"a": 8.213}, "sites": [["Rb", "8c", 0.25, 0.25, 0.25], ["Fe", "4a", 0, 0, 0], ["Np", "4b", 0.5, 0.5, 0.5], ["O", "24e", 0.2524, 0, 0]], "relaxed_in": "r²SCAN+U (U = 2.5 eV on Fe and 1 eV on Np)", "starting_structure": "a calculated one from the Alexandria database"}, "ground_state": {"method": "r²SCAN+U", "program": "dft", "energy_above_hull_meV_per_atom": 129, "magnetic_order": "antiferromagnetic"}, "notes_on_the_results": {"notes": ["The highest energy at which Rb 4p holds most of the states is −8.17 eV, and the next band begins 1.15 eV above that."]}, "run_times": {"this_property": ["r²SCAN+U single point with density of states (20 atoms, 75 k-points, 700-point k-mesh for the density of states, spin-polarised): 44 s on 16 vCPUs (Intel Xeon)."]}}